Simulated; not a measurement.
{"formula": "VW", "space_group": "Cmmm", "property": "optical response and colour of a metal", "method": {"name": "r²SCAN", "program": "dft", "known_error": "In our tests on 21 metals, its reflectance near 633 nm missed the measured one by 4 percentage points in the median, but by 19 to 28 in copper, TiN and AuAl₂, and in an earlier test by 38 in VN."}, "notes": ["The spectrum is that of independent particles, without local fields or spin–orbit coupling. The free electrons' damping isn't calculated, but taken as 0.1 eV. The transitions between bands are smeared by 0.1 eV, and their lifetimes, which would smooth peaks and dips, are left out.", "A reflectance is a flat surface's at normal incidence, and the colour is that of its mirror reflection in daylight. They and ε are means over polarisations. The film is free-standing and has that mean ε, and the sunlight is AM1.5G. The sphere is far smaller than the wavelength, and a value for a range is a mean over photon energy.", "The lowest plasmon is taken as the first energy at which ε₁ rises through zero with an ε₂ under 2, or under 5 if that zero is sharp. The strongest peak of energy loss can lie far higher. Over 8 eV ε₁ often grazes zero, so the plasmon can be many eV wide, and another zero could have counted. Its energy hasn't been tested against measurement."], "structure": {"cell": {"a": 3.083, "b": 4.439, "c": 4.265}, "sites": [["V", "2a", 0, 0, 0], ["W", "2c", 0.5, 0, 0.5]], "relaxed_in": "r²SCAN", "starting_structure": "a calculated one from the Materials Project"}, "values": {"unscreened_plasma_energy_of_free_electrons_eV": 7.18, "least_unscreened_plasma_energy_over_polarisations_eV": 7.05, "polarisation_of_plasmon_and_onset": "none, as they are those of the mean ε", "lowest_plasmon_eV": 10.79, "interband_onset_eV": null, "reflectance_percent": {"450 nm": 54, "550 nm": 55, "633 nm": 58, "650 nm": 59}, "permittivity_at_633_nm": {"ε1": -1.4, "ε2": 25}, "interband_ε2": {"0.5 eV": 36, "0.75 eV": 26, "1 eV": 25, "1.25 eV": 27, "1.5 eV": 29, "2 eV": 24, "3 eV": 18, "5 eV": 21}, "plasmonic_quality_−ε1/ε2_at_633_nm": 0.05, "colour_CIELAB": {"L*": 80, "a*": 1, "b*": 2, "C*": 2}, "sunlight_absorbed_by_an_opaque_piece_percent": 36, "daylight_through_a_10_nm_film_percent": 18, "width_of_hyperbolic_range_eV": 0.0, "absorption_of_a_small_sphere_in_water_um2_per_um3": {"400 to 700 nm": 12, "700 to 1350 nm": 4.6}, "mean_interband_ε2_from_800_to_2500_nm": 27}, "ground_state": {"method": "r²SCAN", "program": "dft", "energy_above_hull_meV_per_atom": 14, "magnetic_order": "none"}, "notes_on_the_results": {"notes": ["The free electrons' plasma energy is 7.18 eV (7.2 along a, 7.3 along b and 7.0 along c). The mean ε₁ first rises through zero at 2.12 eV, but with an ε₂ of 24 that is too damped to count as a plasmon. The lowest zero that is sharp, or has little loss, is the plasmon at 10.79 eV.", "Up to 8 eV, the mean ε₂ of the transitions between bands has a local peak of 24 at 4.2 eV. It is already over 1 at 0.3 eV, the lowest energy that is looked at, so no onset is given. A clear window, in which it stays under 1 just above the plasmon, is looked for only where the plasmon lies under 5 eV.", "At 633 nm, depending on the polarisation, it reflects 58% along a, 57% along b and 60% along c, a contrast of 2 points by the unrounded values.", "The absorption of a small sphere of it in water has no strong, clear peak between 0.5 and 5 eV. The sphere's plasmon needs ε₁ near −3.5 and a small ε₂.", "From 4.02 eV to 4.70 eV, ε₁ is negative for one polarisation and positive for another, and that is the widest of several such stretches. But to count as hyperbolic it has to be larger in size than ε₂ in both, and no such range is 0.05 eV wide. Within that stretch it comes nearest at 4.23 eV, where ε is −2.9 + 22i along a, 3.0 + 22i along b and −1.8 + 28i along c.", "The remaining notes are on the crystal's structure and ground state.", "The crystal lies 14 meV per atom above another structure of this formula, one from OQMD in space group Imma."]}, "run_times": {"this_property": ["r²SCAN single point with independent-particle optics (2 atoms, 2,048 k-points, 34 bands, k·p interpolation between the k-points): 28 s on 4 vCPUs (AMD EPYC)."]}}